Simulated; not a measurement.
{"formula": "CuO", "space_group": "P4_2/mmc", "property": "orbital make-up of the electronic states", "method": {"name": "r²SCAN, with Löwdin's projections of the states", "program": "our DFT code", "known_error": "In our tests on 61 crystals, our DFT code and VASP agreed within 0.05 eV on a centre and 1 point on a share nine times in ten, but another choice of orbitals often changes a share by 10 to 60% of itself, and typically moves a centre by 0.1 eV, or by 0.3 for an early metal's d and 0.7 for a metal's p."}, "notes": ["Our DFT code projects the states on free atoms' orbitals, made orthogonal by Löwdin's method, and our own script averages over energy, so counts and shares are approximate.", "A shell's centre is the mean energy of the middle 80% of its filled states, over all its element's atoms, and its marks are the means around their 10% and 90% points. Its count includes its share of the bonds, so a formally empty shell has one too.", "What a shell has below the lowest energy that is counted, as in the 2s bands of N, O and F, is left out, so its count can be short.", "Energies are from the valence-band top, and states are counted down to −12 eV. A shell may have gaps between its marks, so its centre is a mean and needn't be a level. Weight in a distant band can pull a mark far out, and the centre too.", "The shares of the highest filled and the lowest empty state are means over any states that are degenerate with them. Those within 0.3 eV can differ, since a flatter band nearby can outweigh that state.", "The rest of the states lies in shells that aren't named, such as most elements' outer s, or in no orbital, as between the atoms. Most metals' empty p shells aren't projected on, so their neighbours' counts and shares take in part of that weight.", "The remaining notes are on the crystal's structure and ground state.", "A real form can lie above another if it is made at high pressure or temperature. DFT can also misrank two forms, as r²SCAN puts rutile above anatase, and hcp Co above bcc.", "r²SCAN binds monovalent Cu in oxides too weakly against divalent Cu and the metal, by about 0.1 eV for each Cu atom in our test against measurement. So it makes Cu₂O unstable against CuO and Cu, though the real one is stable.", "r²SCAN can choose the wrong magnetic order, or give one to a crystal that really has none."], "caution": "The crystal's structure or ground state is in some doubt; see the notes after the results.", "structure": {"cell": {"a": 2.894, "c": 5.141}, "sites": [["Cu", "2c", 0, 0.5, 0], ["O", "2e", 0, 0, 0.25]], "relaxed_in": "r²SCAN", "starting_structure": "a measured one from the Crystallography Open Database"}, "values": {"filled_shells": {"Cu 3d": {"electrons_per_atom": 9.2, "centre_eV": -3.06, "lower_mark_eV": -5.7, "upper_mark_eV": -1.7}, "O 2p": {"electrons_per_atom": 5.1, "centre_eV": -4.61, "lower_mark_eV": -6.9, "upper_mark_eV": -1.4}}, "shares_within_0.3_eV_of_the_valence_band_top_percent": {"O 2p": 55, "Cu 3d": 40, "the rest": 4}, "shares_within_0.3_eV_of_the_conduction_band_bottom_percent": {"Cu 3d": 62, "O 2p": 31, "the rest": 7}, "shares_of_the_highest_filled_state_percent": {"O 2p": 61, "Cu 3d": 37, "the rest": 2}, "shares_of_the_lowest_empty_state_percent": {"Cu 3d": 67, "O 2p": 23, "the rest": 10}}, "ground_state": {"method": "r²SCAN", "program": "our DFT code", "energy_above_hull_meV_per_atom": 9, "magnetic_order": "antiferromagnetic"}, "notes_on_the_results": {"notes": ["The remaining notes are on the crystal's structure and ground state.", "Its volume ends 6% larger than in the measured structure from which it began, which is beyond the usual error.", "The crystal's relaxation began in space group C2/c with 4 atoms in the primitive cell, and ended within 0.03 Å of the higher symmetry of space group P4_2/mmc.", "The crystal lies 9 meV per atom above another structure of this formula, one from the Materials Project in space group C2/c. That structure was calculated in its measured magnetic order, which our search of orders doesn't reach.", "Without a U, the gap in r²SCAN of a compound with moments on an open d shell can be several times too narrow."]}, "run_times": {"this_property": ["Our DFT code, r²SCAN single point with density of states (8 atoms, 8×8×8 k-mesh, 15×15×15 k-mesh for the density of states, spin-polarised): 68 s on 16 vCPUs (Intel Xeon)."]}}